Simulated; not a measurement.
{"formula": "CrFeAl12", "space_group": "Amm2", "property": "relaxed structure and formation energy", "method": {"name": "r²SCAN", "program": "dft", "known_error": "On magnetic metals in our tests, it missed measured formation enthalpies by 0.08 eV per atom and volumes by 2% on average. Its competing phases and elements may have used any of our builds. Put on one zero, their energies agreed within 0.13 meV per atom in nine of ten, but about one magnetic run in fifty ended in another state."}, "notes": ["A learned potential took the relaxation's first steps, and DFT finished it. No distortion of lower symmetry was looked for, except any that an order of spins or orbitals brings, so the crystal may be unstable against one.", "The hull is built from a list of measured and predicted phases of these elements, in the same method. Most of those were relaxed by a learned potential and then loosely by DFT, which in a few left the potential's cell as it was.", "In our tests the cohesive energies of 22 transition metals missed by 0.4 eV per atom on average, and a compound carries its elements' errors in proportion.", "The states at the Fermi level are averaged over about 0.1 eV.", "A label such as Al1 counts that element's sites, in the structure's order.", "The formation energy is relative to antiferromagnetic bcc Cr, ferromagnetic bcc Fe and fcc Al.", "Our list of phases has no other structure of this formula, so none was compared.", "r²SCAN puts the magnetic metals Cr, Fe and Co too low in energy beside many of their compounds, so one that has been made can seem unstable, most of all where that element is among its competing phases. In our tests, the formation energies of CoSb, Co₂P, Zr₂Co, HfCo₂, FeGe, FeSi and Cr₃Si lay about 0.1 to 0.2 eV per atom above measured ones, but those of Pt's alloys with Cr or Fe (CrPt₃, FePt, FePt₃ and Fe₃Pt) lay about as far below.", "r²SCAN can give a metal moments that are too large, or that the real one lacks, and can choose the wrong order."], "structure": {"cell": {"a": 8.787, "b": 7.498, "c": 6.427}, "sites": [["Cr", "2a", 0, 0, 0], ["Fe", "2b", 0.5, 0, 0.0794], ["Al", "4c", 0.1509, 0, 0.6781], ["Al", "4c", 0.35, 0, 0.3921], ["Al", "4d", 0, 0.1849, 0.3261], ["Al", "4e", 0.5, 0.1827, 0.7495], ["Al", "8f", 0.2534, 0.1743, 0.0349]], "relaxed_in": "r²SCAN", "before_relaxation": {"source": "a guess, made by putting other elements into another crystal's structure, and relaxing or resizing it with learned potentials", "space_group": "Amm2", "cell": {"a": 8.754, "b": 7.453, "c": 6.433}, "sites": [["Cr", "2a", 0, 0, 0], ["Fe", "2b", 0.5, 0, 0.0794], ["Al", "4c", 0.1512, 0, 0.6787], ["Al", "4c", 0.349, 0, 0.3902], ["Al", "4d", 0, 0.1844, 0.3259], ["Al", "4e", 0.5, 0.1821, 0.7479], ["Al", "8f", 0.2536, 0.1747, 0.0338]]}}, "values": {"formation_energy_eV_per_atom": -0.092, "energy_above_hull_meV_per_atom": 33, "cohesive_energy_eV_per_atom": 3.75, "band_gap_eV": 0.0, "states_at_fermi_level_per_eV_per_atom": 0.27, "unenhanced_sommerfeld_coefficient_mJ_per_K2_per_mol_of_atoms": 0.64, "density_g_per_cm3": 3.39, "volume_Å3_per_atom": 15.12, "magnetic_order": "ferrimagnetic", "kind_of_order_is_decided_in_this_method": true, "net_moment_μB_per_formula_unit": 0.46, "dimensions_of_bonding": 3, "is_polar": true, "nearest_neighbours_Å": {"Fe–Al": 2.4, "Cr–Al": 2.46}, "neighbours": {"Cr": "10 Al at 2.46 to 2.61 Å", "Fe": "10 Al at 2.40 to 2.62 Å", "Al1": "1 Cr at 2.46 Å and 10 Al at 2.54 to 2.97 Å", "Al2": "1 Fe at 2.40 Å and 10 Al at 2.54 to 2.98 Å", "Al3": "2 Cr at 2.51 and 2.61 Å and 9 Al at 2.77 to 2.97 Å", "Al4": "2 Fe at 2.52 and 2.62 Å and 9 Al at 2.74 to 2.98 Å", "Al5": "1 Fe at 2.55 Å, 1 Cr at 2.59 Å and 9 Al at 2.61 to 2.91 Å"}, "lowest_mixture_of_other_formulas": [{"formula": "Al", "share_of_atoms": 0.411}, {"formula": "Fe4Al13", "space_group": "C2/m", "share_of_atoms": 0.304, "formation_energy_eV_per_atom": -0.221, "structure_is_from": "the Materials Project"}, {"formula": "CrAl3", "space_group": "I4/mmm", "share_of_atoms": 0.286, "formation_energy_eV_per_atom": -0.201, "structure_is_from": "the Materials Project"}], "energy_above_that_mixture_meV_per_atom": 33}, "notes_on_the_results": {"notes": ["The relaxed crystal is itself among the listed phases, one built by analogy with a form of MnFeAl₁₂."]}, "run_times": {"relaxation_and_ground_state": ["The learned potential PET-OMat, first guess at the structure, which DFT may not use (14 atoms): 10 s on 4 vCPUs (AMD EPYC).", "r²SCAN single point, 2 runs (14 atoms, 48 k-points, spin-polarised): 50 to 51 s each on 4 vCPUs (AMD EPYC).", "r²SCAN single point (14 atoms, 192 k-points, spin-polarised, light settings): 1.7 min on 16 vCPUs (AMD EPYC).", "r²SCAN relaxation, 5 runs (14 atoms): from 8 s (192 k-points, 5 steps) to 43 s (500 k-points, spin-polarised, 4 steps) on 16 vCPUs (AMD EPYC), summing to 1.7 min.", "r²SCAN single point, 6 runs: from 8 s (14 atoms, 500 k-points) to 23 s (14 atoms, 500 k-points, spin-polarised) on 16 vCPUs (AMD EPYC), summing to 92 s.", "r²SCAN single point (14 atoms, 216 k-points, light settings): 13 s on 4 vCPUs (AMD EPYC).", "r²SCAN single point with band energies (14 atoms, 500 k-points, bands at 202 k-points, spin-polarised): 34 s on 16 vCPUs (AMD EPYC).", "Together these used 96 vCPU-minutes."]}}